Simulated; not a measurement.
{"formula": "Li4CoMn3O8", "space_group": "C2/m", "property": "relaxed structure and formation energy", "method": {"name": "r²SCAN+U (U = 2.3 eV on Co and 1.7 eV on Mn)", "program": "dft", "known_error": "On oxides and halides with a U in our tests, it missed measured formation enthalpies by 0.03 eV per atom and volumes by 1% on average. Its competing phases and elements may have used any of our builds. Put on one zero, their energies agreed within 0.13 meV per atom in nine of ten, but about one magnetic run in fifty ended in another state."}, "notes": ["A learned potential took the relaxation's first steps, and DFT finished it. No distortion of lower symmetry was looked for, except any that an order of spins or orbitals brings, so the crystal may be unstable against one.", "The hull is built from a list of measured and predicted phases of these elements, in the same method. Most of those were relaxed by a learned potential and then loosely by DFT, which in a few left the potential's cell as it was.", "The energies of the metals with a U, and of O₂, F₂ and Cl₂, each have a shift that is fitted to measured formation enthalpies.", "A label such as Li1 counts that element's sites, in the structure's order.", "The formation energy is relative to bcc Li, Co's fitted energy, Mn's fitted energy and O₂'s fitted energy.", "In our tests on oxides, the gap in r²SCAN with a U missed measured ones by 0.5 eV on average, and was about as often too wide as too narrow.", "r²SCAN+U can choose the wrong magnetic order, or give one to a crystal that really has none."], "caution": "Some of these results are doubtful; see the notes after them.", "values": {"formation_energy_eV_per_atom": -2.027, "energy_above_hull_meV_per_atom": 40, "band_gap_eV": 0.54, "density_g_per_cm3": 4.38, "volume_Å3_per_atom": 8.99, "magnetic_order": "ferrimagnetic", "kind_of_order_is_decided_in_this_method": false, "net_moment_μB_per_formula_unit": 8.0, "dimensions_of_bonding": 3, "is_polar": false, "nearest_neighbours_Å": {"Mn–O": 1.92, "Li–O": 2.02, "Co–O": 2.04}, "neighbours": {"Li1": "6 O (2 at 2.13 and 4 at 2.28 Å) [LiO₆ octahedron]", "Li2": "6 O (2 at 2.04 and 4 at 2.12 Å) [LiO₆ octahedron, angles 81 to 99°]", "Li3": "6 O (2 at 2.02, 2 at 2.11 and 2 at 2.29 Å) [LiO₆ octahedron, uneven bonds, angles 83 to 97°]", "Co": "6 O (2 at 2.04 and 4 at 2.11 Å) [CoO₆ octahedron, angles 80 to 100°]", "Mn1": "6 O (2 at 1.92 and 4 at 1.94 Å) [MnO₆ octahedron]", "Mn2": "6 O (2 at 1.94, 2 at 1.95 and 2 at 2.20 Å) [MnO₆ octahedron, uneven bonds, angles 82 to 98°]", "O1": "2 Mn at 1.94 Å, 3 Li (1 at 2.04 and 2 at 2.29 Å) and 1 Co at 2.04 Å", "O2": "3 Mn (1 at 1.92 and 2 at 2.20 Å) and 3 Li (2 at 2.02 and 1 at 2.13 Å)", "O3": "2 Mn at 1.94 and 1.95 Å, 3 Li (1 at 2.11, 1 at 2.12 and 1 at 2.28 Å) and 1 Co at 2.11 Å"}, "shortest_distances_of_other_pairs_Å": {"Li–Co": 2.91, "Li–Mn": 2.91, "Li–Li": 2.94, "Co–Mn": 2.94, "Mn–Mn": 2.94}, "lowest_mixture_of_other_formulas": [{"formula": "LiMnO2", "space_group": "P2_1/c", "share_of_atoms": 0.5, "formation_energy_eV_per_atom": -2.177, "structure_is_by_analogy": true}, {"formula": "Li2MnO3", "space_group": "C2/m", "share_of_atoms": 0.375, "formation_energy_eV_per_atom": -2.198}, {"formula": "CoO", "space_group": "P6_3mc", "share_of_atoms": 0.125, "formation_energy_eV_per_atom": -1.233, "structure_is_from": "the Materials Project"}], "energy_above_that_mixture_meV_per_atom": 40}, "structure": {"cell": {"a": 9.964, "b": 5.985, "c": 5.939, "beta": 125.7}, "sites": [["Li", "2a", 0, 0, 0], ["Li", "2b", 0, 0.5, 0], ["Li", "4f", 0.25, 0.25, 0.5], ["Co", "2c", 0, 0, 0.5], ["Mn", "2d", 0, 0.5, 0.5], ["Mn", "4e", 0.25, 0.25, 0], ["O", "4i", 0.2498, 0, 0.7915], ["O", "4i", 0.2631, 0, 0.2839], ["O", "8j", 0.0104, 0.2699, 0.7395]], "relaxed_in": "r²SCAN+U (U = 2.3 eV on Co and 1.7 eV on Mn)", "before_relaxation": {"source": "a calculated one from the Materials Project", "space_group": "C2/m", "cell": {"a": 10.164, "b": 6.051, "c": 6.038, "beta": 126.1}, "sites": [["Li", "2a", 0, 0, 0], ["Li", "2b", 0, 0.5, 0], ["Li", "4f", 0.25, 0.25, 0.5], ["Co", "2c", 0, 0, 0.5], ["Mn", "2d", 0, 0.5, 0.5], ["Mn", "4e", 0.25, 0.25, 0], ["O", "4i", 0.2487, 0, 0.7873], ["O", "4i", 0.2634, 0, 0.2819], ["O", "8j", 0.01, 0.268, 0.74]]}}, "notes_on_the_results": {"notes": ["Through their 6 O, Li1 and Li3 each share edges with 6 Li, 2 Co and 4 Mn, and corners with 6 Mn. Through its 6 O, Li2 shares edges with 6 Li and 6 Mn, and corners with 6 Co. Through its 6 O, Co shares edges with 6 Li and 6 Mn, and corners with 6 Li. Through its 6 O, each Mn shares edges with 6 Li, 2 Co and 4 Mn, and corners with 6 Li.", "The LiMnO₂ in the mixture lies 10 meV per atom below a measured form, which is in space group Pmmn (COD 4001898).", "The CoO in the mixture lies 4 meV per atom below its usual form, which is in space group Fm-3m (COD 1533087).", "Another structure of this formula, one from the Materials Project in space group P2/m, lies 3 meV per atom above the crystal, which counts as a tie, and has nearly the same volume.", "The magnetic order is undecided, since the lowest states are too close to rank with confidence.", "The gap depends on the order: in r²SCAN+U and on the same k-points, another state, with opposed spins and no net moment, has a gap that is 0.29 eV wider.", "Occupations of the d shells' natural orbitals, out of 1 for each spin, with U = 2.3 eV on Co and 1.7 eV on Mn: Co, majority 1.00 × 3, 0.99 × 2 and minority 1.00, 0.98, 0.15, 0.13, 0.05; Mn1, majority 1.00, 0.99 × 2, 0.51, 0.50 and minority 0.33, 0.30, 0.13, 0.12 × 2; Mn2, majority 1.00, 0.99 × 3, 0.47 and minority 0.24, 0.17, 0.09, 0.07, 0.06.", "The electrons with a U may settle in several states, and this is the lowest that a search found in this cell.", "Whether the band gap is direct is left open, since the calculated cell is nearly 4 copies of a smaller one, whose bands it folds together."]}, "run_times": {"relaxation_and_ground_state": ["The learned potential PET-OMat, first guess at the structure, which DFT may not use (16 atoms): 9 s on 4 vCPUs (AMD EPYC).", "r²SCAN+U single point, 16 runs (16 atoms, spin-polarised): from 8 s (75 k-points, light settings) to 22 s (4×4×4 k-mesh) on 4 vCPUs, summing to 3.5 min.", "r²SCAN+U single point, 19 runs (spin-polarised): from 6 s (16 atoms, 75 k-points, light settings) to 28 s (32 atoms, 160 k-points) on 16 vCPUs, summing to 4.2 min.", "r²SCAN+U search for the lowest filling of the orbitals, 2 runs (16 atoms, 16 k-points, spin-polarised, light settings): 9 s to 1.8 min each on 4 vCPUs.", "r²SCAN+U relaxation, 3 runs (spin-polarised): from 23 s (16 atoms, 5×5×5 k-mesh, 8 steps) to 30 s (16 atoms, 5×5×5 k-mesh, 7 steps) on 16 vCPUs, summing to 82 s.", "r²SCAN+U single point with band energies, 3 runs (16 atoms, 320 k-points, spin-polarised): from 13 s (bands at 28 k-points) to 35 s (bands at 240 k-points) on 16 vCPUs, summing to 67 s.", "Together these used 2.2 vCPU-hours."]}}